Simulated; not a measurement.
{"material": "amorphous SiO₂/largely crystalline HfO₂ with an oxide layer of 75% Mo and 25% Te", "family": "dipole layers between amorphous silica and largely crystalline hafnia", "design": {"dopant": "Te", "codopant": "Mo", "share": 75}, "added_cations_1e14_per_cm2": {"Mo": 5.44, "Te": 1.81}, "method": "Learned potentials made this structure. NEP89 quenched the two films, and PET-MAD relaxed them, and then, with every mass set to 25 u, melted the middle of the stack at 5000 K, held it at 3200 K for 4.5 ps, cooled it to 1400 K in 9 ps and then to 100 K, and relaxed it. r²SCAN at 500 eV (PAW, Γ point, dipole correction) then relaxed it for up to 12 steps, towards 0.12 eV/Å. Atoms tagged 0 stayed where the potentials put them, and those tagged 2 moved as one body. The undoped stacks' and crystalline oxides' values were calculated beforehand in the DFT code, with the same PAW files. A threshold shift is the vacuum step of a blank, which is the same stack with a layer of HfO₂, less this stack's.", "check_against_measurements": "This method missed its check: for six elements, differences between mean shifts were 0.32 V off, where 0.25 was allowed and predicting no change gives 0.44. That supports a large change's direction, and not its size. The other quantities are unchecked. No measured shift was compared for Mo. No measured shift was compared for Te.", "limits": "There is no silicon channel, gate metal or fixed charge, and the layer was put at the interface by hand. The potentials have no explicit long-range electrostatics. PET-MAD's energies favour large dipoles more than r²SCAN's do, so it probably exaggerates differences between layers. The slab's free faces can set its gap. The melt's height is fixed by an assumed volume for each oxide, which the added thickness mostly repeats.", "note": "This is one small glass. Its step scatters from glass to glass by 0.6 to 1.2 V, depending on the layer, so only the mean of many is a prediction. A state's shares are as the DFT code divides it among the atoms, and another division would give other shares.", "zero_of_the_shifts": "The blank only adds HfO₂ to HfO₂, which should shift nothing, yet its vacuum step lies 0.26 ± 0.05 V from that of the stack with no layer, for an unknown cause. So the zero of these shifts is unsure by about that much, and those from the blank were mostly more negative than the measured ones.", "threshold_shift_of_all_cells_V": {"mean": -0.479, "standard_error": 0.072, "cells": 123, "mean_from_the_stack_with_no_layer": -0.195}, "r2SCAN": {"vacuum_step_hafnia_less_silica_eV": -2.046, "slab_gap_eV": 2.072, "highest_filled_state_shares": {"O": 0.96, "Si": 0.0, "Hf": 0.0, "Mo": 0.03, "Te": 0.01}, "lowest_empty_state_shares": {"O": 0.38, "Si": 0.0, "Hf": 0.04, "Mo": 0.58, "Te": 0.0}, "threshold_shift_V": 0.664, "largest_force_left_eV_per_angstrom": 1.416, "dopants": {"Mo": {"effective_coordination_number": 4.2, "oxygen_bond_angstrom": 1.808, "share_of_its_oxygens_on_Si": 0.0, "share_of_its_oxygens_on_Hf": 0.68}, "Te": {"effective_coordination_number": 3.63, "oxygen_bond_angstrom": 1.962, "share_of_its_oxygens_on_Si": 0.0, "share_of_its_oxygens_on_Hf": 0.57}}, "Si_O_Si_bridges": 47, "oxygens_on_one_Si": 2, "O_O_bonds": 0}, "structure_from_the_learned_potentials": {"cell_angstrom": [10.5, 10.5, 31.0], "elements": "O O O O O O O O Si O Si O O O Si O Si O O Si O Si O O Si Si Si O O O Si O O O Si O Si O O O Si O O O O O O O O Si Si Si Si O Si O O O O Si O O Si O Si O Si O O O Si Si Hf O O Hf Hf O O O O Hf O O O O O Hf O Hf O O O O Hf O O Hf O Hf O Hf O O O O O O Hf O O O O Hf Hf Hf O Hf O O Hf O O O Hf O Hf O O O Hf Hf O O Hf O Hf O O O Hf O Hf O O Mo O O O O O O O O Te O Mo Mo O O O O O O Mo O O O O O Mo Te Mo O", "tags": "001010101101101100101000000111100101010101101000101000101111001110101011212122221212212111121121211212122211222212112122112122122122112111121211111111111111111111111111111111", "positions_angstrom": [[5.346, 7.885, 5.729], [6.791, 5.822, 6.13], [5.857, 0.238, 10.109], [0.037, 2.566, 6.945], [6.165, 6.374, 12.136], [3.437, 4.273, 8.364], [8.732, 5.785, 12.198], [1.665, 0.792, 5.977], [3.612, 9.081, 11.362], [7.523, 2.139, 10.472], [1.586, 2.216, 6.739], [7.271, 5.005, 10.136], [10.074, 8.348, 11.037], [2.336, 8.826, 7.475], [7.39, 0.666, 9.759], [1.88, 3.199, 10.419], [7.77, 0.373, 6.578], [4.191, 5.452, 6.105], [6.908, 3.889, 12.465], [1.474, 7.513, 7.952], [5.623, 1.678, 12.213], [8.383, 5.905, 6.399], [7.542, 0.557, 8.173], [5.347, 9.317, 7.925], [9.937, 8.491, 6.189], [5.214, 8.133, 9.04], [2.143, 9.734, 6.114], [0.058, 3.904, 12.283], [4.92, 8.665, 12.262], [3.894, 8.427, 9.903], [8.962, 9.289, 11.717], [5.153, 6.782, 8.125], [8.458, 3.424, 8.264], [2.237, 2.917, 13.159], [2.932, 2.97, 9.179], [3.56, 0.208, 11.342], [5.375, 6.476, 6.528], [7.63, 8.568, 12.317], [8.534, 5.994, 8.024], [2.145, 8.573, 11.747], [9.028, 3.075, 6.766], [10.39, 1.782, 14.474], [9.886, 4.952, 9.994], [8.937, 9.77, 6.279], [0.853, 6.276, 11.818], [9.098, 7.178, 5.652], [3.725, 9.862, 5.673], [1.899, 6.135, 7.172], [8.474, 10.246, 10.505], [8.52, 4.809, 9.135], [6.271, 7.928, 11.727], [2.922, 4.879, 6.933], [5.168, 9.394, 6.297], [10.449, 7.977, 7.644], [9.809, 1.164, 13.105], [0.84, 8.941, 5.41], [6.423, 8.009, 10.099], [0.365, 1.476, 11.881], [9.602, 10.058, 12.991], [1.238, 2.856, 11.881], [6.382, 10.398, 5.864], [2.355, 1.893, 8.125], [1.036, 7.665, 11.025], [4.245, 2.346, 9.934], [7.106, 2.363, 12.043], [8.192, 1.866, 6.07], [4.781, 1.168, 10.898], [2.261, 3.598, 6.141], [1.518, 7.281, 9.532], [8.988, 4.465, 5.915], [10.13, 5.266, 11.578], [7.258, 5.273, 11.745], [3.967, 2.331, 25.165], [6.821, 0.875, 21.789], [2.678, 4.084, 25.535], [5.55, 7.68, 20.148], [1.302, 4.083, 24.065], [0.18, 9.333, 23.768], [7.959, 5.826, 23.574], [7.954, 9.328, 23.574], [1.573, 0.588, 21.716], [3.964, 9.331, 25.166], [10.4, 3.791, 18.475], [5.433, 5.832, 23.767], [5.118, 7.581, 25.586], [0.866, 4.533, 15.742], [2.706, 9.331, 23.582], [2.91, 2.308, 21.474], [6.322, 4.617, 17.582], [1.562, 2.695, 15.007], [2.081, 3.144, 19.741], [7.924, 7.58, 25.526], [9.154, 0.672, 18.417], [4.557, 5.764, 20.095], [1.301, 7.584, 24.067], [2.704, 2.993, 16.841], [2.673, 0.581, 25.536], [2.943, 9.311, 21.461], [9.461, 7.434, 21.666], [3.97, 5.831, 25.163], [6.857, 9.315, 20.081], [6.553, 4.083, 24.06], [1.589, 9.154, 19.96], [10.364, 7.584, 25.59], [5.12, 4.082, 25.587], [2.676, 7.584, 25.538], [4.966, 9.504, 15.616], [6.825, 4.148, 21.924], [9.212, 9.331, 25.158], [2.709, 5.835, 23.581], [0.182, 2.334, 23.769], [5.428, 9.334, 23.77], [7.064, 5.601, 19.847], [9.214, 2.332, 25.158], [5.532, 0.438, 20.274], [0.405, 7.442, 20.059], [5.116, 0.583, 25.589], [0.227, 0.22, 19.981], [7.922, 0.584, 25.523], [10.362, 0.582, 25.587], [8.208, 4.445, 18.317], [4.107, 0.575, 21.776], [7.925, 4.085, 25.536], [6.86, 7.454, 21.842], [6.545, 0.583, 24.057], [7.956, 2.34, 23.574], [8.305, 9.129, 21.426], [0.185, 5.834, 23.774], [10.367, 4.081, 25.589], [9.322, 0.373, 21.548], [1.299, 0.583, 24.065], [9.214, 5.83, 25.16], [4.146, 1.964, 19.69], [1.591, 7.51, 21.891], [6.548, 7.583, 24.057], [4.089, 7.577, 21.661], [2.998, 5.797, 21.539], [1.564, 5.648, 20.117], [9.596, 9.017, 19.794], [2.708, 2.329, 23.583], [8.308, 5.794, 21.493], [5.43, 2.334, 23.769], [8.504, 2.274, 21.5], [7.818, 2.964, 19.752], [6.397, 0.996, 18.422], [2.885, 1.858, 18.173], [5.688, 7.435, 18.162], [10.376, 2.258, 20.526], [9.545, 5.659, 19.772], [3.777, 5.846, 16.676], [4.353, 9.338, 19.927], [1.347, 0.996, 18.417], [0.662, 6.899, 17.997], [7.836, 10.204, 16.132], [6.383, 10.483, 14.802], [2.296, 8.983, 16.999], [5.443, 6.132, 16.885], [7.814, 1.116, 17.388], [0.075, 7.214, 15.261], [6.159, 1.608, 15.607], [8.926, 5.665, 16.877], [9.525, 4.139, 21.699], [2.365, 0.866, 15.271], [6.125, 6.627, 15.411], [0.148, 6.062, 16.477], [8.237, 2.783, 16.989], [2.584, 8.715, 14.347], [8.261, 1.708, 12.952], [3.854, 0.616, 17.515], [1.634, 4.012, 21.998], [0.38, 4.057, 20.147], [5.648, 4.167, 20.311], [3.036, 9.683, 15.646], [4.185, 3.948, 21.705]]}, "structure_after_r2SCAN": {"cell_angstrom": [10.5, 10.5, 31.0], "elements": "O O O O O O O O Si O Si O O O Si O Si O O Si O Si O O Si Si Si O O O Si O O O Si O Si O O O Si O O O O O O O O Si Si Si Si O Si O O O O Si O O Si O Si O Si O O O Si Si Hf O O Hf Hf O O O O Hf O O O O O Hf O Hf O O O O Hf O O Hf O Hf O Hf O O O O O O Hf O O O O Hf Hf Hf O Hf O O Hf O O O Hf O Hf O O O Hf Hf O O Hf O Hf O O O Hf O Hf O O Mo O O O O O O O O Te O Mo Mo O O O O O O Mo O O O O O Mo Te Mo O", "tags": "001010101101101100101000000111100101010101101000101000101111001110101011212122221212212111121121211212122211222212112122112122122122112111121211111111111111111111111111111111", "positions_angstrom": [[5.346, 7.885, 5.729], [6.791, 5.822, 6.13], [5.854, 0.221, 10.108], [0.037, 2.566, 6.945], [6.199, 6.31, 12.171], [3.437, 4.273, 8.364], [8.788, 5.691, 12.221], [1.665, 0.792, 5.977], [3.612, 9.065, 11.358], [7.559, 2.092, 10.511], [1.586, 2.216, 6.739], [7.28, 4.98, 10.157], [10.077, 8.279, 10.94], [2.336, 8.826, 7.475], [7.384, 0.649, 9.757], [1.885, 3.13, 10.426], [7.77, 0.373, 6.578], [4.191, 5.452, 6.105], [6.962, 3.832, 12.514], [1.474, 7.513, 7.952], [5.615, 1.682, 12.193], [8.383, 5.905, 6.399], [7.542, 0.557, 8.173], [5.347, 9.317, 7.925], [9.937, 8.491, 6.189], [5.214, 8.133, 9.04], [2.143, 9.734, 6.114], [0.199, 3.844, 12.295], [4.936, 8.61, 12.237], [3.899, 8.413, 9.905], [8.952, 9.194, 11.618], [5.153, 6.782, 8.125], [8.458, 3.424, 8.264], [2.271, 2.466, 13.102], [2.932, 2.97, 9.179], [3.568, 0.182, 11.342], [5.375, 6.476, 6.528], [7.64, 8.47, 12.252], [8.534, 5.994, 8.024], [2.138, 8.572, 11.76], [9.028, 3.075, 6.766], [10.516, 1.32, 14.457], [9.891, 4.905, 10.01], [8.937, 9.77, 6.279], [0.883, 6.246, 11.797], [9.098, 7.178, 5.652], [3.725, 9.862, 5.673], [1.899, 6.135, 7.172], [8.461, 10.177, 10.448], [8.52, 4.809, 9.135], [6.269, 7.847, 11.686], [2.922, 4.879, 6.933], [5.168, 9.394, 6.297], [10.449, 7.977, 7.644], [9.78, 0.998, 13.05], [0.84, 8.941, 5.41], [6.429, 7.951, 10.075], [0.259, 1.398, 11.805], [9.581, 9.9, 12.927], [1.248, 2.692, 11.867], [6.382, 10.398, 5.864], [2.355, 1.893, 8.125], [1.056, 7.633, 11.011], [4.254, 2.332, 9.915], [7.126, 2.294, 12.086], [8.192, 1.866, 6.07], [4.778, 1.16, 10.894], [2.261, 3.598, 6.141], [1.562, 7.274, 9.524], [8.988, 4.465, 5.915], [10.198, 5.185, 11.598], [7.306, 5.205, 11.773], [3.944, 0.688, 25.188], [6.804, -0.769, 21.777], [2.655, 2.442, 25.558], [5.466, 6.022, 20.179], [1.278, 2.44, 24.088], [0.156, 7.691, 23.792], [7.936, 4.184, 23.597], [7.93, 7.686, 23.597], [1.542, -1.031, 21.753], [3.94, 7.688, 25.189], [10.393, 2.198, 18.545], [5.409, 4.19, 23.79], [5.094, 5.939, 25.609], [1.176, 3.616, 15.738], [2.682, 7.689, 23.605], [2.855, 0.653, 21.498], [6.497, 3.321, 17.335], [1.831, 1.808, 14.934], [2.09, 1.597, 19.803], [7.9, 5.937, 25.55], [9.178, -0.878, 18.499], [4.421, 4.119, 20.058], [1.277, 5.942, 24.09], [2.529, 1.726, 16.998], [2.649, -1.061, 25.56], [2.888, 7.684, 21.475], [9.383, 5.839, 21.697], [3.946, 4.188, 25.186], [6.764, 7.645, 20.092], [6.529, 2.44, 24.083], [1.523, 7.567, 19.987], [10.341, 5.941, 25.613], [5.096, 2.439, 25.61], [2.652, 5.942, 25.561], [5.038, 7.946, 16.024], [6.757, 2.547, 21.926], [9.189, 7.688, 25.181], [2.686, 4.192, 23.604], [0.158, 0.691, 23.792], [5.405, 7.691, 23.793], [6.919, 4.082, 19.869], [9.191, 0.69, 25.182], [5.445, -1.226, 20.299], [0.34, 5.896, 20.114], [5.092, -1.06, 25.612], [0.159, -1.37, 19.947], [7.899, -1.058, 25.546], [10.339, -1.06, 25.61], [8.272, 2.907, 18.294], [4.08, -1.09, 21.842], [7.902, 2.442, 25.559], [6.801, 5.829, 21.893], [6.522, -1.059, 24.08], [7.933, 0.698, 23.598], [8.235, 7.556, 21.428], [0.161, 4.192, 23.797], [10.343, 2.438, 25.612], [9.281, -1.231, 21.537], [1.276, -1.06, 24.088], [9.19, 4.188, 25.184], [4.058, 0.305, 19.762], [1.547, 5.885, 21.916], [6.525, 5.94, 24.08], [4.035, 5.926, 21.681], [2.925, 4.149, 21.548], [1.467, 4.046, 20.141], [9.51, 7.413, 19.812], [2.684, 0.687, 23.606], [8.221, 4.222, 21.514], [5.406, 0.691, 23.792], [8.5, 0.674, 21.521], [7.881, 1.528, 19.819], [6.413, -0.398, 18.634], [2.775, 0.456, 18.211], [5.486, 5.889, 18.144], [10.388, 0.668, 20.594], [9.469, 4.063, 19.801], [4.31, 4.434, 15.88], [4.27, 7.688, 19.934], [1.334, -0.544, 18.441], [0.718, 5.591, 18.074], [7.867, 8.064, 16.867], [6.78, 8.139, 15.309], [2.112, 7.957, 16.632], [5.779, 4.875, 16.643], [7.768, -0.446, 17.496], [-0.099, 6.126, 15.374], [6.9, -0.472, 15.77], [9.074, 4.175, 16.936], [9.499, 2.574, 21.771], [2.604, -0.132, 14.962], [6.756, 5.834, 15.53], [0.166, 4.902, 16.494], [8.248, 1.238, 17.127], [2.981, 7.652, 14.198], [8.28, 1.638, 13.003], [3.841, -0.614, 17.366], [1.602, 2.397, 22.019], [0.296, 2.496, 20.222], [5.565, 2.574, 20.339], [3.169, 8.668, 15.535], [4.17, 2.32, 21.734]]}, "run_times": ["melt and quench of 2 cells with the learned potential PET-MAD, 64 runs (174 atoms): 2,649 to 7,517 s each on 4 vCPUs (AMD EPYC, Intel Xeon).", "r²SCAN relaxation, 128 runs (174 atoms): 119 to 996 s each on 16 vCPUs (AMD EPYC, Intel Xeon).", "HSE06 single point, 4 runs (174 atoms): 611 to 1,104 s each on 16 vCPUs (AMD EPYC, Intel Xeon)."]}